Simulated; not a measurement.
{"formula": "LiNpF5", "space_group": "C2/c", "property": "refractive index and optical absorption", "method": {"name": "r²SCAN by independent particles, moved to HSE06's gap, without excitons, local fields, phonons or spin–orbit coupling", "program": "dft", "known_error": "We have no test on magnets, and in our tests on 54 other crystals with direct gaps over 1.2 eV, it missed the refractive index measured below the gap by 3% on average."}, "notes": ["Spin–orbit coupling, which is left out, splits a partly filled f shell, and may change the gap and this spectrum markedly.", "The onsets share the error of HSE06's gap. We have no test on such magnets, and in our tests on four magnetic dioxides of actinides HSE06 missed the measured gap by 0.3 eV on average.", "Coordinates of k are in the reciprocal axes of the conventional cell.", "The remaining notes are on the crystal's structure and ground state.", "A partly filled 5f shell has several states in r²SCAN, and a calculation can end in one that is up to 0.1 eV per atom above the lowest, with another gap and another ranking of the magnetic orders.", "The ground state's moments on neptunium are the spins alone, without the orbital moments that spin–orbit coupling brings. The real moments on neptunium, and their order, may be quite different, or they may vanish.", "r²SCAN puts the filled 5f levels of neptunium too high and the empty ones too low, so the real gap may be much wider than r²SCAN's, as it was by 1.5 to 2 eV in our tests of three dioxides.", "With spin–orbit coupling a gap in r²SCAN is usually too narrow, so it needn't be nearer the real one than the gap without.", "r²SCAN can choose the wrong magnetic order, or give one to a crystal that really has none."], "caution": "Some of these results are doubtful; see the notes after them.", "structure": {"cell": {"a": 8.798, "b": 7.229, "c": 8.527, "beta": 119.71}, "sites": [["Li", "4e", 0, 0.1835, 0.25], ["Np", "4c", 0.25, 0.25, 0], ["F", "4e", 0, 0.6648, 0.25], ["F", "8f", 0.1279, 0.2978, 0.1593], ["F", "8f", 0.1484, 0.0246, 0.438]], "relaxed_in": "r²SCAN", "starting_structure": "a calculated one from the Alexandria database"}, "values": {"refractive_index_at_long_wavelengths": 1.45, "electronic_permittivity": 2.1, "refractive_index_at_589_nm": 1.46, "refractive_index_at_589_nm_by_polarisation": {"at 59° from c": 1.44, "along b": 1.46, "at 29° from a": 1.47}, "birefringence_at_long_wavelengths": 0.029, "birefringence_at_589_nm": 0.03, "abbe_number": 70, "onset_of_direct_absorption_at_1_per_μm_eV": 5.34, "onset_above_band_gap_eV": 1.19, "onset_of_direct_absorption_at_10_per_μm_eV": 7.91, "direct_absorption_at_589_nm_per_μm": 0, "efficiency_of_an_ideal_solar_cell_0.5_μm_thick_by_direct_absorption_percent": 0.0}, "ground_state": {"method": "r²SCAN", "program": "dft", "energy_above_hull_meV_per_atom": 88, "magnetic_order": "antiferromagnetic"}, "notes_on_the_results": {"notes": ["Every transition is moved up by 2.18 eV, which makes the least direct gap 4.16 eV, as in HSE06. That is also its band gap, to within 0.02 eV.", "The transition across r²SCAN's least direct gap, at the zone-boundary point k = (0.5, 0.5, −0.5), is forbidden or nearly so: its Kane energy 2|p|²/m is under 0.01 eV. No transition at that point up to 3.0 eV higher has a mean Kane energy of 1 eV.", "Direct absorption that is under 1 per μm, but can still matter in a thick piece, begins at the least direct gap of 4.16 eV.", "Some polarisation reaches 1 per μm at 5.32 eV, and each has done so by 7.54 eV. But they don't all reach it at once until 7.76 eV.", "Up to 11 eV, the mean ε₂, smoothed by 0.1 eV, has peaks of 1.6 at 8.4 eV, 1.9 at 9.6 eV, 1.6 at 10.1 eV and 1.3 at 10.6 eV.", "The shift exceeds the gap that it corrects, so the strength of the absorption near the edge is uncertain. Where that absorption is strong, the index is uncertain too, even at long wavelengths. In a magnet one shift for all transitions is crude, and those within an ion's own shell, which colour many such crystals, are missing. With Np, spin–orbit coupling could lower the edge by anything from almost nothing to about 1.2 eV, and no value from this spectrum is corrected for that. If p, d or f levels of Np form a band edge, spin–orbit coupling mixes them, which can brighten a weak or forbidden transition, though not one that parity forbids, and can shrink the spread between polarisations. r²SCAN misplaces the f levels of Np, so the transitions from or to them are unreliable.", "The remaining notes are on the crystal's structure and ground state.", "The crystal lies 88 meV per atom above another structure of this formula, one from OQMD in space group I4_1/a."]}, "run_times": {"this_property": ["HSE06 single point with band energies, 2 runs (14 atoms, 32 k-points, spin-polarised): 4.2 min (bands at 5 k-points) and 7.4 min (bands at 3 k-points) on 16 vCPUs (Intel Xeon).", "PBEsol+U single point, 2 runs (14 atoms, 12 k-points, spin-polarised): 9 s to 2.1 min each on 4 vCPUs (Intel Xeon).", "PBEsol+U search for the lowest filling of the orbitals (14 atoms, 12 k-points, spin-polarised, light settings): 2.5 min on 4 vCPUs (Intel Xeon).", "r²SCAN single point with independent-particle optics, 2 runs (14 atoms, 175 k-points, spin-polarised): 2.0 min (1 k-point for the optics, 46 empty bands) and 27 min (72 empty bands, k·p interpolation between the k-points) on 16 vCPUs (Intel Xeon).", "Together these used 11 vCPU-hours."]}}